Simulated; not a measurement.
{"formula": "TiRu", "space_group": "Pm-3m", "property": "a calculation that gave no result", "of": {"calculation": "a search for hops in a learned potential", "settings": {"ion": "Ru", "by": "vacancy"}}, "method": {"name": "a search for hops in a learned potential, for the crystal as relaxed in r²SCAN", "program": "UPET 0.3.1, and the DFT code"}, "structure": {"cell": {"a": 3.066}, "sites": [["Ti", "1a", 0, 0, 0], ["Ru", "1b", 0.5, 0.5, 0.5]], "relaxed_in": "r²SCAN", "starting_structure": "a measured one from the Crystallography Open Database"}, "ground_state": {"method": "r²SCAN", "program": "dft", "energy_above_hull_meV_per_atom": 0, "magnetic_order": "none"}, "notes_on_the_results": {"notes": ["No barrier is given for Ru by vacancies, since the lowest path that was found between Ru's own sites needs a hop of 3.07 Å, while Ti's lie 2.66 Å from them, so that a cycle of jumps through those, which isn't tried, may be lower. So DFT had no sound path to calculate. The search ran in the learned potential PET-MAD, in a supercell of 54 atoms that repeats every 9.2 Å, with the crystal's lattice held. The vacancy and its saddles were then relaxed again in a cell of 216 atoms (15.9 Å), whose energies are given. Energies are counted from the vacancy's lowest form. The lowest hop is one of 3.07 Å along ⟨100⟩, with its saddle at 3.98 eV. Of 2 candidate hops, 1 was followed to a saddle. As the potential relaxes them, without DFT, the hops that it followed to a saddle cross the crystal in all three directions at 3.98 eV, which fails a check and may be far off. That figure doesn't count as a value. Every barrier, place, length and energy here, but the perfect crystal's, comes from structures that the learned potential relaxed and DFT didn't. Within one search, any second potential only recalculates the energies, with no atom moved, and its figures aren't given here."]}, "run_times": {"this_calculation": ["The learned potential PET-MAD, relaxations and nudged elastic bands for a vacancy's hops (53 atoms, at least 1 path, minima and saddles relaxed again with 215 atoms): 38 s on 16 vCPUs (Intel Xeon)."]}}